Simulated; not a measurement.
{"formula": "Ti3W(PO4)6", "space_group": "R3", "property": "point defect", "of": {"defect": "interstitial Ti"}, "method": {"name": "r²SCAN supercell at one k-point, searched from several starting structures in PBEsol, corrected for its size, and set against HSE06's band edges", "program": "VASP 6.6.1, with our DFT code for the band edges and the permittivity, and pydefect 0.10.1 for the correction"}, "notes": ["Charges from +4 to 0 were calculated, in a supercell of 102 atoms whose images lie 8.8 Å apart. There, at one mean-value k-point, away from Γ, VASP relaxed 16 defect structures with PBEsol, and then, with r²SCAN, the best at each charge that the defect held. A relaxation stops, often at its first step in the second functional, once it is predicted to gain under 4 meV more in the first or 8 meV in the second, and that gain is counted. One that runs out of steps may have up to 50 meV left. The size correction (after Kumagai and Oba) uses a static permittivity of 12.8 to 13.5 by axis.", "The band edges are HSE06's, by our DFT code, 3.9 eV apart. Aligned by the mean electrostatic potential, HSE06's valence-band top lies 0.79 eV below r²SCAN's, and its conduction-band bottom 0.35 eV above r²SCAN's, whose gap is 2.79 eV with the supercell's settings. These values leave out spin–orbit coupling, which narrows the ground state's gap by 0.09 eV. Unless it is said below, a deep level stays put while those edges move, so its depth changes by that edge's shift.", "Each charge's spin was chosen at a k-point that splits degenerate levels, and in PBEsol unless another came close there, so a higher one may be the true one. Only its likeliest places were calculated, so a lower one may have been missed. Only the nearest neighbours are listed, so longer bonds may be left out.", "The remaining notes are on the crystal's structure and ground state.", "The gap in r²SCAN is typically 20 to 30% too narrow, by our tests."], "caution": "Some of these results are doubtful; see the notes after them.", "values": {"stable_charges": null, "transition_levels": null, "formation_energy_with_fermi_level_at_valence_band_top_eV": null, "formation_energy_with_fermi_level_in_mid_gap_eV": null}, "structure": {"cell": {"a": 8.517, "c": 21.923}, "sites": [["Ti", "3a", 0, 0, 0], ["Ti", "3a", 0, 0, 0.2187], ["Ti", "3a", 0, 0, 0.5019], ["W", "3a", 0, 0, 0.7184], ["P", "9b", 0.0005, 0.7229, 0.1106], ["P", "9b", 0.0009, 0.2849, 0.6078], ["O", "9b", 0.0159, 0.8235, 0.0522], ["O", "9b", 0.0147, 0.8263, 0.7671], ["O", "9b", 0.0477, 0.2029, 0.5546], ["O", "9b", 0.0569, 0.2095, 0.267], ["O", "9b", 0.1528, 0.4776, 0.6178], ["O", "9b", 0.1607, 0.478, 0.3336], ["O", "9b", 0.1711, 0.7119, 0.1207], ["O", "9b", 0.1809, 0.7215, 0.8319]], "relaxed_in": "r²SCAN", "starting_structure": "a calculated one from the Materials Project"}, "ground_state": {"method": "r²SCAN", "program": "our DFT code", "energy_above_hull_meV_per_atom": 2, "magnetic_order": "none"}, "notes_on_the_results": {"notes": ["The defect's levels aren't settled, since at a charge of +4 and 0 a run didn't finish or didn't settle.", "The study goes on without counting those runs of the defect, so none of the numbers below is settled. As the Fermi level rises through the gap, the defect's charge goes from +4 to +3, then +2, then +1, then 0. (+4/+3) lies 1.19 eV above the valence-band top and 2.74 eV below the conduction-band bottom. (+3/+2) lies 2.53 eV above the valence-band top and 1.40 eV below the conduction-band bottom. (+2/+1) lies 3.44 eV above the valence-band top and 0.50 eV below the conduction-band bottom. (+1/0) isn't settled: at a charge of 0, a state that holds its electron may be missing. It isn't known whether the defect can turn negative.", "At a charge of +4, it has 5 O at 1.95 to 2.10 Å, and 6 O atoms have moved 0.6 to 0.8 Å towards it. At a charge of +3, with one unpaired electron and 94% of the atoms' spin on one Ti, it has 6 O at 2.02 to 2.32 Å. At a charge of +2, with two unpaired electrons and 81% of the atoms' spin on one Ti, it has 6 O at 2.20 to 2.37 Å. At a charge of +1, with three unpaired electrons and 92% of the atoms' spin on one Ti and one W, it has 6 O at 2.16 to 2.36 Å.", "Formation energy, not settled: 1.09 eV with the Fermi level in mid-gap (−6.00 eV at the valence-band top and 4.91 eV or less at the conduction-band bottom), under the conditions of growth that favour the defect most, with a chemical potential, counted from the element at 0 K, of −6.10 eV for Ti, in equilibrium with solid WO₃ from the Materials Project, solid TiP₂O₇ (structure by analogy), solid Ti₂O(PO₄)₂ (structure by analogy) and solid W₇O₁₇(PO₄)₂ from the Materials Project. Under the conditions that favour it least, it costs 2.43 eV more. Where the energy is below zero, the defect would form until it had moved the Fermi level. These energies put the crystal 2 meV per atom above its competing phases of other formulas, which is within the functional's error, so it is taken as level with them, which narrows the chemical potentials' range or fixes them.", "At a charge of +2 the defect can capture a hole from the valence-band top, which frees 2.53 eV. Its luminescence isn't settled, since its levels aren't, so these numbers are only for information. The atoms then move, by 2.3 amu^½ Å in mass-weighted distance, and give 1.00 eV to phonons, so the emission peaks at 1.53 eV. Of that relaxation, 0.42 eV is the correction for the cell's size, mostly for the ions' polarisation beyond it. The motion and its forces are only those within the cell. By the forces that set off that motion, the phonons' mean energy is 81 meV, and so the Huang–Rhys factor is 12. That makes the band 0.67 eV wide at half its height in the cold, and 0.70 eV at 300 K. The two states' parabolas cross 0.59 eV up, which is the classical barrier to capture without light. Any error in HSE06's gap passes into these energies.", "At a charge of +4 and 0 at least one starting structure didn't settle, or rearranged the whole cell, and is left out. Where Ti has a partly filled d or f shell, its levels are less sure, since r²SCAN misplaces such a shell. At a charge of 0 a state with two unpaired electrons lay lowest in PBEsol, but had some of its charge in a band. So the one that was kept, with no unpaired electrons, may be an excited state, and that charge more stable than it seems.", "These further numbers aren't settled. By r²SCAN's own states, at +4, +3, +2, +1 and 0, (+1/0) lies 1.19 eV inside the conduction band. A carrier in a wide orbital is counted from its band edge there, and moves with it from r²SCAN to HSE06. The energy of so spread an electron depends on the cell. At its one k-point, the perfect crystal's lowest empty level lies 0.01 eV above the conduction-band bottom."], "on_the_method": {"known_error": "This sort of defect wasn't checked systematically, but donors' levels deeper than 0.1 eV were 0.4 eV from measured ones on average, and anion vacancies' 0.6 eV; formation energies were 0.5 eV off for Schottky and Frenkel pairs, nearly all in halides, and a like calculation of neutral oxygen vacancies was 0.8 eV off."}}, "run_times": {"this_property": ["Our DFT code, r²SCAN single point (34 atoms, 3×3×3 k-mesh): 19 s on 4 vCPUs (AMD EPYC).", "Our DFT code, HSE06 single point with band energies (34 atoms, 3×3×3 k-mesh, bands at 3 k-points): 3.2 min on 16 vCPUs (AMD EPYC).", "Our DFT code, r²SCAN single point with band energies (34 atoms, 50 k-points, bands at 4 k-points): 11 s on 16 vCPUs (AMD EPYC).", "Our DFT code, r²SCAN DFPT Γ-point phonons, permittivity and Born charges with their ground state (34 atoms, 50 k-points, further k-points of its own for the field's response): 2.6 min on 16 vCPUs (AMD EPYC).", "pydefect, finite-size charge corrections, 18 runs: 1 to 5 s each on 4 vCPUs, summing to 47 s.", "Its runs, timed or not, include those on the perfect crystal, and any on an element, but not those behind its hull of competing phases."]}}